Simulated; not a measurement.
{"formula": "Sr4SbAsO", "space_group": "I4mm", "property": "point defect", "of": {"defect": "As on Sb's site"}, "method": {"name": "DD-RSH-CAM supercell at one k-point, with the atoms held where r²SCAN+rVV10 left them after a search in PBEsol, and corrected for its size", "program": "VASP 6.6.1, with our DFT code for the band gap and the permittivities, and pydefect 0.10.1 for the correction"}, "notes": ["Charges from +2 to −2 were calculated, in a supercell of 56 atoms whose images lie 9.7 Å apart. There, at one mean-value k-point, away from Γ, VASP relaxed 17 defect structures with PBEsol, and then, with r²SCAN+rVV10, the best at each charge that the defect held. A relaxation stops, often at its first step in the second functional, once it is predicted to gain under 4 meV more in the first or 8 meV in the second, and that gain is counted. One that runs out of steps may have up to 50 meV left. The size correction (after Kumagai and Oba) uses a static permittivity of 14 to 21 by axis.", "An electron that might trap itself beside it wasn't sought. Only the nearest neighbours are listed, so longer bonds may be left out.", "In our tests on nine oxides of Zn, Cd or main-group metals, DD-RSH-CAM's gap was always wider than the measured one, by 0.7 eV on average. So this gap may be too wide, and levels may lie nearer one edge or both than is given.", "The remaining notes are on the crystal's structure and ground state.", "The gap in r²SCAN+rVV10 is typically 20 to 30% too narrow, by our tests.", "With spin–orbit coupling a gap in r²SCAN+rVV10 is usually too narrow, so it needn't be nearer the real one than the gap without."], "structure": {"cell": {"a": 4.871, "c": 17.063}, "sites": [["Sr", "2a", 0, 0, 0], ["Sr", "2a", 0, 0, 0.3498], ["Sr", "4b", 0, 0.5, 0.1608], ["Sb", "2a", 0, 0, 0.8039], ["As", "2a", 0, 0, 0.5317], ["O", "2a", 0, 0, 0.1465]], "relaxed_in": "r²SCAN+rVV10", "starting_structure": "a calculated one, made by putting other elements into a structure from the Materials Project or the Crystallography Open Database and relaxing it with the learned potential PET-OMat"}, "values": {"host_band_gap_eV": 1.95, "stable_charges": [0], "transition_levels": []}, "ground_state": {"method": "r²SCAN+rVV10", "program": "our DFT code", "energy_above_hull_meV_per_atom": 0, "magnetic_order": "none"}, "notes_on_the_results": {"notes": ["VASP then ran DD-RSH-CAM on one of the defect's structures and on the perfect cell, with the atoms held. Those are the states that were stable in r²SCAN or might become so, and the hybrid hasn't tested any other charge. The valence-band top is the perfect cell's highest level, moved by r²SCAN's step from its k-point to the true top, and the gap of 2.0 eV is DD-RSH-CAM's by our DFT code. These values leave out spin–orbit coupling, which narrows the ground state's gap by 0.13 eV. DD-RSH-CAM's share of exact exchange falls from 100% at short range to 14% at long range, which is the inverse of the crystal's electronic permittivity, and is half way between at 0.4 Å.", "The defect is neutral at every Fermi level, with no level found in the gap. No positive state was found to be stable in the gap. No negative state was found to be stable in the gap.", "Counting from the valence-band top, the study from r²SCAN+rVV10's energies, in HSE06's gap of 1.7 eV, has no level in the gap.", "At a charge of 0, it has 9 Sr at 3.32 to 3.50 Å, where Sb had 9 Sr at 3.35 to 3.53 Å."], "on_the_method": {"known_error": "This sort of defect wasn't checked systematically, but donors' levels deeper than 0.1 eV were 0.4 eV from measured ones on average, and anion vacancies' 0.2 eV."}}, "run_times": {"this_property": ["Our DFT code, r²SCAN DFPT permittivity and Born charges with their ground state (7 atoms, 72 k-points, 486-point k-mesh for the density and further k-points of its own for the field's response): 2.5 min on 4 vCPUs (AMD EPYC).", "Our DFT code, RPA@r²SCAN dielectric matrix at one q-point with its ground state (7 atoms, 9 k-points, 844 empty bands, 150 eV screening cutoff): 44 s on 16 vCPUs (Intel Xeon).", "Our DFT code, DD-RSH-CAM single point (7 atoms, 72 k-points): 34 s on 16 vCPUs (Intel Xeon).", "Our DFT code, r²SCAN single point, 2 runs (7 atoms): 9 s (75 k-points) and 14 s (243 k-points) on 4 vCPUs (AMD EPYC).", "Our DFT code, r²SCAN single point with band energies, 6 runs (7 atoms, 75 k-points): from 7 s (bands at 6 k-points) to 19 s (bands at 50 k-points) on 4 vCPUs (AMD EPYC), summing to 62 s.", "Our DFT code, HSE06 single point (7 atoms, 72 k-points): 33 s on 16 vCPUs (AMD EPYC).", "Our DFT code, r²SCAN single point with band energies (7 atoms, 147 k-points, bands at 4 k-points): 13 s on 4 vCPUs (Intel Xeon).", "Our DFT code, r²SCAN DFPT Γ-point phonons, permittivity and Born charges with their ground state (7 atoms, 72 k-points, 576-point k-mesh for the density and further k-points of its own for the field's response): 1.9 min on 16 vCPUs (Intel Xeon).", "pydefect, finite-size charge corrections, 18 runs: 2 to 3 s each on 4 vCPUs, summing to 40 s.", "Its runs, timed or not, include those on the perfect crystal, and the semilocal search for the defect's structures."]}}